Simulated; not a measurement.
{"formula": "Sr2Pd4Zn3Al", "space_group": "P-4m2", "property": "orbital make-up of the electronic states", "method": {"name": "r²SCAN, with Löwdin's projections of the states", "program": "our DFT code", "known_error": "In our tests on 61 crystals, our DFT code and VASP agreed within 0.05 eV on a centre and 1 point on a share nine times in ten, but another choice of orbitals often changes a share by 10 to 60% of itself, and typically moves a centre by 0.1 eV, or by 0.3 for an early metal's d and 0.7 for a metal's p."}, "notes": ["Our DFT code projects the states on free atoms' orbitals, made orthogonal by Löwdin's method, and our own script averages over energy, so counts and shares are approximate.", "A shell's centre is the mean energy of the middle 80% of its filled states, over all its element's atoms, and its marks are the means around their 10% and 90% points. Its count includes its share of the bonds, so a formally empty shell has one too.", "In our tests against measurement (in arXiv:1505.05245 and arXiv:2007.11150), r²SCAN put the d states of Zn and Cd 1.6 to 3.2 eV too high.", "Energies are from the Fermi level, and states are counted down to −12 eV, or −17 for Zn 3d and Al 3p. A shell may have gaps between its marks, so its centre is a mean and needn't be a level. Weight in a distant band can pull a mark far out, and the centre too.", "Densities of states are of both spins, and are converged to about 5%, except beside narrow peaks and in dips. Those at the Fermi level are averaged over about 0.1 eV, so beside a steep edge they take in its tail.", "The empty d shell of Sr is projected on for the shares, and not for the counts.", "The d shell of Sr is wide enough to take in part of the neighbours' states, so its weight at the Fermi level can be too high."], "caution": "Some of these results are doubtful; see the notes after them.", "structure": {"cell": {"a": 4.324, "c": 10.516}, "sites": [["Sr", "2g", 0, 0.5, 0.2414], ["Pd", "1a", 0, 0, 0], ["Pd", "1b", 0.5, 0.5, 0], ["Pd", "2g", 0, 0.5, 0.627], ["Zn", "1c", 0.5, 0.5, 0.5], ["Zn", "2g", 0, 0.5, 0.8716], ["Al", "1d", 0, 0, 0.5]], "relaxed_in": "r²SCAN", "starting_structure": "a calculated one from the Alexandria database"}, "values": {"filled_shells": {"Pd 4d": {"electrons_per_atom": 9.6, "centre_eV": -3.22, "lower_mark_eV": -4.6, "upper_mark_eV": -2.2}, "Zn 3d": {"electrons_per_atom": 10.0, "centre_eV": -7.33, "lower_mark_eV": -7.4, "upper_mark_eV": -7.0}, "Al 3p": {"electrons_per_atom": 2.4, "centre_eV": -2.87, "lower_mark_eV": -5.9, "upper_mark_eV": -0.3}}, "states_at_the_fermi_level_per_eV_per_atom": 0.41, "mean_states_per_eV_per_atom_in_ranges_from_the_fermi_level": {"−1.5 to 0 eV": 0.31, "−0.3 to 0 eV": 0.36, "0 to 0.3 eV": 0.37, "0 to 1.5 eV": 0.48}, "shares_at_the_fermi_level_percent": {"Sr 4d": 23, "Al 3p": 20, "Pd 4d": 15, "Zn 3d": 1, "the rest": 41}, "states_at_the_fermi_level_per_eV_per_atom_of_its_element": {"Sr 4d": 0.47, "Pd 4d": 0.15, "Zn 3d": 0.007, "Al 3p": 0.84}}, "ground_state": {"method": "r²SCAN", "program": "our DFT code", "energy_above_hull_meV_per_atom": 31, "magnetic_order": "none"}, "notes_on_the_results": {"notes": ["Within 1.5 eV of the Fermi level the density of states, per eV and atom and averaged over about 0.1 eV, is highest (0.54) at +0.85 eV. Within 1.5 eV of the Fermi level it is lowest (0.24) at −1.10 eV.", "The rest of the states lies in shells that aren't named, such as most elements' outer s, or in no orbital, as between the atoms. At the Fermi level it is so large that the named shells are a poor description. Most metals' empty p shells aren't projected on, so their neighbours' counts and shares take in part of that weight."]}, "run_times": {"this_property": ["Our DFT code, r²SCAN single point with density of states, 2 runs (10 atoms, 256 k-points, 1,575-point k-mesh for the density of states): 32 s each on 16 vCPUs (AMD EPYC).", "Of these, the runs added for the analysis of the shells (methods run: r²SCAN) used 8.5 vCPU-minutes.", "Of these, the runs added for the analysis of the Fermi level (methods run: r²SCAN) used 8.5 vCPU-minutes.", "A calculation may also rest on runs that weren't added for it."]}}